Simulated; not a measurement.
{"formula": "Zr3Mn8In", "space_group": "P3m1", "property": "magnetic moments under pressure", "method": {"name": "r²SCAN, from cells of slightly less and more volume with the shape and atoms relaxed, at 0 K", "program": "dft", "known_error": "In our tests of r²SCAN on three strongly magnetic metals, the net moment's fall with pressure was within 12% of the measured one in two of them, but three times too small in YFe₂, and in 29 crystals whose d ln m/d ln V was 1 or more, another meta-GGA found no magnetic order in half, and typically differed by a factor of two in the rest."}, "notes": ["r²SCAN can give V, Cr or Mn moments that are too large, or that the real metal lacks, and may then make it far too soft. In one test, on ten metals in which a third or more of the atoms were of those elements and had at least 1 μB, three bulk moduli were 24 to 43% below the measured ones, and the rest within 18%.", "The remaining notes are on the crystal's structure and ground state.", "A non-collinear magnetic order, of which none was calculated, may be lower.", "r²SCAN can give a metal moments that are too large, or that the real one lacks, and can choose the wrong order.", "r²SCAN's large moments on Mn made several metals' volumes over 5% too large in our tests."], "caution": "The crystal's structure or ground state is in some doubt; see the notes after the results.", "structure": {"cell": {"a": 5.235, "c": 8.35}, "sites": [["Zr", "1a", 0, 0, 0], ["Zr", "1a", 0, 0, 0.3575], ["Zr", "1b", "1/3", "2/3", 0.505], ["Mn", "1c", "2/3", "1/3", 0.4296], ["Mn", "1c", "2/3", "1/3", 0.9325], ["Mn", "3d", 0.4966, 0.5034, 0.186], ["Mn", "3d", 0.8376, 0.1624, 0.6796], ["In", "1b", "1/3", "2/3", 0.8729]], "relaxed_in": "r²SCAN", "starting_structure": "a calculated one, made by putting other elements into a structure from the Materials Project or the Crystallography Open Database and relaxing it with the learned potential PET-OMat"}, "values": {"log_moment_slope_with_log_volume": 1.19, "hydrostatic_bulk_modulus_GPa": 77.0}, "ground_state": {"method": "r²SCAN", "program": "dft", "energy_above_hull_meV_per_atom": 14, "magnetic_order": "antiferromagnetic"}, "notes_on_the_results": {"notes": ["With 2% less and more volume (steps of 0.02 in ln V), and the shape and atoms relaxed, in the same magnetic order, the pressure changes by +1.60 and −1.48 GPa, which is a bulk modulus of 77.0 GPa. Each 1% of volume changes a by 0.34% and c by 0.32%.", "The integral of the spin density's size, which is 2.52 μB per atom, changes by −2.44% when squeezed and by +2.32% when stretched, so d ln m/d ln V is 1.19.", "The remaining notes are on the crystal's structure and ground state.", "In its magnetic order, a distortion strains the crystal by up to 1.2% and shifts atoms by up to 0.08 Å, which is averaged out in the structure that is given."]}, "run_times": {"this_property": ["r²SCAN relaxation in a fixed cell, 7 runs (24 atoms, 216 k-points, spin-polarised): from 3.3 min (4 steps) to 6.1 min (6 steps) on 16 vCPUs, summing to 32 min."]}}